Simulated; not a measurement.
{"formula": "Li3BiO4", "space_group": "P4_2/mnm", "property": "effective masses", "method": {"name": "r²SCAN without spin–orbit coupling or phonons, as the bare bands' conductivity masses, averaged over each edge's carriers at 300 K", "program": "The DFT code and BoltzTraP2 26.3.1", "known_error": "We have no test on bands as narrow as its holes', whose masses depend strongly on the functional, and whose real carriers often hop as small polarons, while in our tests the electrons' masses of 12 semiconductors were 8% off HSE06's."}, "notes": ["A carrier's mass is the harmonic mean over directions.", "The distance to the next band is the least at one k-point, among the states within 0.1 eV of the edge.", "Spin–orbit coupling on its heavy atoms can change the masses markedly.", "Coordinates of k are in the reciprocal axes of the conventional cell.", "The remaining notes are on the crystal's structure and ground state.", "The gap in r²SCAN is typically 20 to 30% too narrow, by our tests."], "caution": "Some of these results are doubtful; see the notes after them.", "values": {"electron_mass_mₑ": 0.59, "electron_masses_by_direction_mₑ": {"in the ab plane": 0.64, "along c": 0.52}, "electron_density_of_states_mass_mₑ": 0.57, "effective_density_of_conduction_states_at_300_K_per_cm3": 1.1e+19, "conduction_bottom_at": "Γ", "distance_to_the_next_conduction_band_eV": 0.48, "hole_mass_mₑ": 3.8, "hole_masses_by_direction_mₑ": {"in the ab plane": 4.5, "along c": 2.8}, "hole_density_of_states_mass_mₑ": 11, "effective_density_of_valence_states_at_300_K_per_cm3": 9.4e+20, "valence_top_at": "near k = (0.28, 0.28, 0.35)", "distance_to_the_next_valence_band_eV": 0.0}, "structure": {"cell": {"a": 8.711, "c": 4.233}, "sites": [["Li", "4f", 0.131, 0.131, 0], ["Li", "8i", 0.1028, 0.6121, 0], ["Bi", "4f", 0.3661, 0.3661, 0], ["O", "4g", 0.1242, 0.8758, 0], ["O", "4g", 0.3878, 0.6122, 0], ["O", "8i", 0.1329, 0.379, 0]], "relaxed_in": "r²SCAN", "starting_structure": "a calculated one from the Materials Project"}, "ground_state": {"method": "r²SCAN", "program": "dft", "energy_above_hull_meV_per_atom": 0, "magnetic_order": "none"}, "notes_on_the_results": {"notes": ["HSE06 puts the valence top at M, so the holes' masses may differ from these."]}, "run_times": {"this_property": ["r²SCAN single point with band energies, 6 runs (32 atoms, 32 k-points): from 8 s (bands at 27 k-points) to 42 s (bands at 153 k-points) on 16 vCPUs, summing to 2.5 min.", "r²SCAN single point with band energies (32 atoms, 32 k-points, bands at 1 k-point): 12 s on 4 vCPUs (AMD EPYC).", "BoltzTraP2, band interpolation and Boltzmann transport (32 atoms, 14 bands, 468 irreducible k-points): 9 s on 4 vCPUs (AMD EPYC).", "Together these used 41 vCPU-minutes."]}}